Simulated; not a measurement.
{"material": "amorphous Hf₉₀Ti₁₀ oxide", "family": "optical oxide films and glasses", "design": {"base": "Hf", "second": "Ti", "second_percent": 10, "third": null, "third_percent": 0, "fourth": null, "fourth_percent": 0}, "nominal_atomic_percent": {"Hf": 30.0, "O": 66.67, "Ti": 3.33}, "method": "One cell of this glass, which learned potentials quenched from the melt and DFT then relaxed. One cell's values scatter about the glass's. Springs kept the hot anions from pairing. So fast a quench leaves more disorder than a real glass has, and the composition may really crystallise or unmix. VASP then calculated the cells in r²SCAN+rVV10 at one k-point, without spin. A cell counts as relaxed if no force is over 0.15 eV/Å. A learned potential proposes how the ions follow a strain or a field, and directions in which it slides are pinned. That can leave one cell's modulus a fifth too high. The moduli are Voigt's averages, an upper bound. Neighbours are counted within 1.32 times the cation's usual distance to its three nearest anions, and their means are over the cations. The mean bond length averages each kind of bond's median. The formation energy is from the elements' crystals and molecules, whose runs had their own cutoff and k-meshes, with no correction. The electrons' responses are plain r²SCAN's. The spectrum is of independent electrons on a finer mesh, with the empty bands raised by HSE06's shift. Tauc's line is fitted where α is 30,000 to 200,000 per cm, and no gap is given where it ends well below the cells' lowest transitions. The index is at 633 nm, from ε∞ in a finite field, with that spectrum's dispersion.", "check_against_measurements": {"summary": "Against measurements on dense films and bulk glasses of oxides and oxynitrides, this method's mean error, and its root-mean-square error in a change, were: density 1% low and 5% (45 cases); Young's modulus 18% low and 21% (29 cases); index 1% high and 3% (34 cases); dielectric constant κ 3% low and 37% (76 cases); Tauc gap 13% low and 23% (31 cases, and 1 with no value). Over amorphous materials of all sorts, they were 1% high and 2% for 50 bond lengths, and 1% high and 13% for 53 coordination numbers. No formation energy or thermal conductivity was compared.", "properties": {"density": {"bar": "met", "least_change_taken_as_resolved": "12%"}, "Young's modulus": {"bar": "missed, with an error in a change of 21% (23% among films), against a bar of 11% and 64% for predicting no change", "least_change_taken_as_resolved": "26%"}, "refractive index": {"bar": "missed, with an error in a change of 4.1% among films, against a bar of 3.5% and 19% for predicting no change", "least_change_taken_as_resolved": "7%"}, "dielectric constant κ": {"bar": "missed, with an error in a change of 37% (45% among films), against a bar of 15% and 90% for predicting no change", "least_change_taken_as_resolved": "57%"}, "Tauc gap": {"bar": "missed, with an error in a change of 23%, against a bar of 9% and 39% for predicting no change", "least_change_taken_as_resolved": "26%"}, "mean bond length": {"bar": "missed, with an error in a change of 2.7% among films, against a bar of 2% and 22% for predicting no change", "least_change_taken_as_resolved": "4%"}, "mean coordination number": {"bar": "missed, with an error in a change of 13% (15% among films), against a bar of 10% and 69% for predicting no change", "least_change_taken_as_resolved": "17%"}}}, "atoms_in_the_cell": {"Hf": 30, "O": 68, "Ti": 4}, "density_g_per_cm3": 9.19, "youngs_modulus_gpa": 139.191, "mean_coordination": 6.559, "mean_bond_length_angstrom": 2.105, "formation_energy_ev_per_atom": -3.684, "bulk_modulus_gpa": 131.983, "shear_modulus_gpa": 52.555, "failures": [], "structure_from_the_learned_potential": {"cubic_cell_side_angstrom": 10.692, "positions_angstrom": {"Hf": [[0.829, 4.768, 7.241], [8.325, 4.483, 5.846], [2.805, 10.046, 8.651], [9.118, 3.254, 1.229], [1.853, 1.5, 0.982], [7.549, 0.706, 2.461], [9.643, 0.28, 10.427], [1.448, 9.909, 3.318], [5.718, 5.599, 10.417], [5.832, 2.386, 0.008], [0.07, 8.583, 7.525], [3.599, 1.716, 3.61], [7.085, 7.434, 8.111], [0.677, 6.467, 4.366], [5.331, 2.41, 7.166], [4.659, 10.374, 1.033], [1.817, 4.657, 1.369], [2.707, 6.662, 9.285], [8.433, 3.16, 8.841], [5.761, 10.321, 5.099], [6.166, 4.457, 2.649], [10.569, 2.669, 4.005], [1.907, 1.286, 6.269], [8.223, 6.934, 1.985], [8.742, 0.982, 6.345], [3.697, 7.143, 2.29], [3.601, 4.705, 4.928], [9.74, 6.298, 9.718], [8.921, 8.678, 4.77], [6.136, 6.925, 5.019]], "O": [[6.722, 0.501, 6.738], [0.121, 3.994, 2.27], [4.776, 3.419, 3.707], [8.259, 4.961, 1.906], [1.32, 10.268, 7.209], [2.467, 8.09, 7.673], [0.649, 10.159, 1.122], [7.067, 5.987, 6.68], [8.649, 10.255, 1.26], [3.023, 0.137, 2.168], [9.477, 4.569, 7.629], [1.917, 3.336, 10.541], [1.835, 8.148, 2.137], [5.103, 4.087, 0.942], [4.509, 9.631, 7.016], [2.313, 8.577, 10.157], [4.759, 5.97, 3.633], [9.044, 7.513, 8.173], [9.581, 4.337, 10.168], [7.758, 10.578, 4.414], [9.39, 9.763, 6.51], [7.113, 9.302, 8.901], [5.454, 0.404, 3.146], [7.189, 5.218, 4.313], [7.545, 6.471, 9.883], [10.307, 7.465, 5.821], [6.998, 2.693, 1.951], [6.22, 6.33, 1.557], [2.656, 0.107, 4.765], [4.638, 4.059, 6.393], [1.322, 2.84, 7.578], [4.779, 1.416, 5.417], [3.445, 1.308, 7.719], [6.125, 1.404, 8.896], [4.026, 1.583, 0.409], [0.011, 1.403, 5.615], [3.481, 6.071, 0.601], [2.705, 3.011, 2.189], [9.624, 7.552, 0.636], [1.02, 6.254, 0.07], [9.212, 1.893, 2.759], [4.796, 8.522, 1.6], [2.373, 2.897, 4.914], [2.03, 8.124, 4.712], [6.386, 0.498, 0.756], [4.56, 9.972, 9.674], [1.92, 5.564, 5.802], [1.085, 1.297, 3.061], [9.713, 6.991, 3.368], [10.555, 9.298, 9.485], [1.962, 0.836, 9.712], [2.212, 5.663, 3.151], [7.357, 7.918, 3.57], [6.955, 8.475, 6.105], [4.301, 6.661, 6.046], [4.469, 3.266, 8.989], [7.311, 3.143, 7.092], [10.287, 9.631, 3.803], [6.816, 4.003, 9.72], [9.224, 1.335, 8.263], [2.447, 4.826, 8.52], [8.671, 2.657, 5.062], [0.611, 6.573, 8.324], [10.587, 1.856, 0.463], [4.859, 6.755, 9.018], [10.361, 4.64, 5.099], [4.746, 8.62, 4.55], [8.229, 1.977, 10.525]], "Ti": [[0.791, 8.454, 0.523], [2.726, 2.805, 8.975], [5.863, 10.356, 8.339], [3.454, 8.23, 5.951]]}}, "structure_relaxed_by_dft": {"cubic_cell_side_angstrom": 10.623, "positions_angstrom": {"Hf": [[0.889, 4.699, 7.228], [8.311, 4.462, 5.849], [2.493, 10.006, 8.711], [9.028, 3.248, 1.274], [1.788, 1.535, 1.0], [7.494, 0.674, 2.433], [9.701, 0.299, 10.315], [1.431, 9.818, 3.279], [5.652, 5.532, 10.363], [5.777, 2.373, 10.612], [0.105, 8.44, 7.389], [3.59, 1.683, 3.553], [7.028, 7.397, 8.123], [0.624, 6.384, 4.294], [5.312, 2.445, 7.126], [4.477, 10.234, 0.748], [1.851, 4.677, 1.374], [2.752, 6.659, 9.224], [8.416, 3.12, 8.816], [5.654, 10.234, 5.039], [6.127, 4.401, 2.671], [10.551, 2.641, 4.031], [2.083, 1.278, 6.225], [8.104, 6.953, 1.868], [8.761, 0.923, 6.294], [3.89, 7.134, 2.305], [3.525, 4.664, 4.873], [9.72, 6.251, 9.665], [8.832, 8.592, 4.69], [6.089, 6.84, 5.032]], "O": [[6.649, 0.602, 6.598], [0.148, 4.014, 2.293], [4.77, 3.349, 3.734], [8.167, 4.992, 1.895], [1.353, 10.184, 7.047], [2.435, 8.059, 7.668], [0.601, 10.043, 1.167], [7.067, 5.969, 6.688], [8.552, 10.195, 1.151], [3.029, 0.147, 2.051], [9.476, 4.514, 7.619], [1.821, 3.355, 10.477], [1.952, 8.088, 2.152], [5.029, 4.013, 0.969], [4.512, 9.555, 6.764], [2.452, 8.532, 10.242], [4.768, 5.862, 3.656], [8.999, 7.479, 8.175], [9.542, 4.306, 10.145], [7.692, 10.449, 4.358], [9.341, 9.64, 6.451], [7.023, 9.296, 8.79], [5.413, 0.546, 3.248], [7.151, 5.136, 4.335], [7.499, 6.491, 9.959], [10.116, 7.291, 5.757], [6.968, 2.67, 1.941], [6.06, 6.285, 1.595], [2.669, 0.051, 4.658], [4.555, 4.07, 6.37], [1.452, 2.8, 7.56], [4.483, 1.415, 5.527], [3.419, 1.248, 7.863], [6.074, 1.376, 8.826], [3.812, 1.573, 0.041], [0.103, 1.39, 5.623], [3.532, 6.055, 0.582], [2.758, 3.005, 2.135], [9.618, 7.546, 0.609], [1.059, 6.248, 0.078], [9.135, 1.875, 2.804], [4.922, 8.54, 1.532], [2.269, 2.908, 4.822], [1.868, 8.096, 4.753], [6.167, 0.516, 0.806], [4.425, 9.83, 9.392], [1.895, 5.551, 5.776], [1.127, 1.294, 3.027], [9.652, 7.0, 3.241], [0.125, 9.179, 9.34], [1.522, 0.778, 9.702], [2.269, 5.67, 3.147], [7.267, 7.805, 3.529], [6.874, 8.433, 6.053], [4.249, 6.661, 6.031], [4.549, 3.368, 8.946], [7.244, 3.196, 7.118], [10.207, 9.606, 3.794], [6.847, 3.981, 9.762], [9.205, 1.282, 8.229], [2.501, 4.809, 8.519], [8.64, 2.62, 5.108], [0.643, 6.49, 8.261], [10.459, 1.88, 0.575], [4.906, 6.745, 8.932], [10.307, 4.588, 5.057], [4.65, 8.486, 4.357], [8.169, 1.93, 10.478]], "Ti": [[0.848, 8.341, 0.588], [2.804, 2.811, 9.019], [5.766, 10.309, 8.159], [3.385, 8.215, 5.882]]}}, "run_times": ["melt and quench on the learned potential PET-MAD-S 1.6 (with VASP's single points, to correct its pressure), 6 runs (99 to 102 atoms): 3,977 to 16,218 s each on 4 vCPUs (AMD EPYC, Intel Xeon).", "r²SCAN+rVV10 relaxation in VASP, 6 runs (99 to 102 atoms): 552 to 2,067 s each on 16 vCPUs (AMD EPYC).", "r²SCAN response to a field in VASP, 4 runs (99 to 102 atoms): 1,567 to 1,998 s each on 16 vCPUs (AMD EPYC, Intel Xeon).", "r²SCAN+rVV10 force constants in VASP, 4 runs (99 to 102 atoms): 711 to 2,991 s each on 16 vCPUs (AMD EPYC).", "r²SCAN+rVV10 elastic constants in VASP, 6 runs (99 to 102 atoms): 1,324 to 2,723 s each on 16 vCPUs (AMD EPYC).", "HSE06 levels in VASP, 4 runs (99 to 102 atoms): 252 to 364 s each on 16 vCPUs (AMD EPYC).", "r²SCAN optical spectrum in VASP, 4 runs (99 to 102 atoms): 450 to 856 s each on 16 vCPUs (AMD EPYC, Intel Xeon)."]}